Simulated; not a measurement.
{"formula": "VW2Mo", "space_group": "Fm-3m", "property": "optical response and colour of a metal", "method": {"name": "r²SCAN", "program": "dft", "known_error": "In our tests on 21 metals, its reflectance near 633 nm missed the measured one by 4 percentage points in the median, but by 19 to 28 in copper, TiN and AuAl₂, and in an earlier test by 38 in VN."}, "notes": ["The spectrum is that of independent particles, without local fields or spin–orbit coupling. The free electrons' damping isn't calculated, but taken as 0.1 eV. The transitions between bands are smeared by 0.1 eV, and their lifetimes, which would smooth peaks and dips, are left out.", "A reflectance is a flat surface's at normal incidence, and the colour is that of its mirror reflection in daylight. They and ε are means over polarisations. The film is free-standing and has that mean ε, and the sunlight is AM1.5G. The sphere is far smaller than the wavelength, and a value for a range is a mean over photon energy.", "The lowest plasmon is taken as the first energy at which ε₁ rises through zero with an ε₂ under 2, or under 5 if that zero is sharp. The strongest peak of energy loss can lie far higher. Over 8 eV ε₁ often grazes zero, so the plasmon can be many eV wide, and another zero could have counted. Its energy hasn't been tested against measurement."], "caution": "The crystal's structure or ground state is in some doubt; see the notes after the results.", "values": {"unscreened_plasma_energy_of_free_electrons_eV": 6.95, "lowest_plasmon_eV": 15.66, "interband_onset_eV": null, "reflectance_percent": {"450 nm": 54, "550 nm": 56, "633 nm": 57, "650 nm": 57}, "permittivity_at_633_nm": {"ε1": 0.67, "ε2": 26}, "interband_ε2": {"0.5 eV": 47, "0.75 eV": 33, "1 eV": 38, "1.25 eV": 39, "1.5 eV": 34, "2 eV": 25, "3 eV": 23, "5 eV": 22}, "colour_CIELAB": {"L*": 80, "a*": 1, "b*": 2, "C*": 2}, "sunlight_absorbed_by_an_opaque_piece_percent": 36, "daylight_through_a_10_nm_film_percent": 18, "absorption_of_a_small_sphere_in_water_um2_per_um3": {"400 to 700 nm": 11, "700 to 1350 nm": 4.0}, "mean_interband_ε2_from_800_to_2500_nm": 37}, "structure": {"cell": {"a": 6.23}, "sites": [["V", "4a", 0, 0, 0], ["W", "8c", 0.25, 0.25, 0.25], ["Mo", "4b", 0.5, 0.5, 0.5]], "relaxed_in": "r²SCAN", "starting_structure": "a calculated one from the Alexandria database"}, "ground_state": {"method": "r²SCAN", "program": "dft", "energy_above_hull_meV_per_atom": 17, "magnetic_order": "none"}, "notes_on_the_results": {"notes": ["The mean ε₁ first rises through zero at 1.90 eV, but with an ε₂ of 25 that is too damped to count as a plasmon. The lowest zero that is sharp, or has little loss, is the plasmon at 15.66 eV.", "The mean ε₂ of the transitions between bands is already over 1 at 0.3 eV, the lowest energy that is looked at, so no onset is given. A clear window, in which it stays under 1 just above the plasmon, is looked for only where the plasmon lies under 5 eV.", "The absorption of a small sphere of it in water has no strong, clear peak between 0.5 and 5 eV, but rises to 24 μm² per μm³ by 5 eV. The sphere's plasmon needs ε₁ near −3.5 and a small ε₂.", "The remaining notes are on the crystal's structure and ground state.", "Another structure of this formula, one from OQMD in space group F-43m, lies 15 meV per atom below the crystal."]}, "run_times": {"this_property": ["r²SCAN single point with independent-particle optics (4 atoms, 1,024 k-points, 68 bands, k·p interpolation between the k-points): 45 s on 4 vCPUs (Intel Xeon)."]}}